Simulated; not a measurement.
{"formula": "Ag2Ga2Bi", "space_group": "I4/mmm", "property": "plasma frequency and Fermi velocity", "method": {"name": "r²SCAN", "program": "The DFT code and BoltzTraP2 26.3.1", "known_error": "In our tests on 28 metals, its plasma frequencies missed the measured ones by 13% in the median and were mostly too high, most of all in the magnets Fe and FeSn, at 1.7 and 2.6 times the measured."}, "notes": ["BoltzTraP2 interpolated the bands from 180 irreducible k-points. The sums over the Fermi surface are at 300 K, without spin–orbit coupling. The plasma frequency is Drude's, unscreened. All electrons are taken to have one mean free path λ, which isn't calculated. Correlations that make electrons heavier are left out."], "values": {"plasma_frequency_eV": 7.55, "rms_fermi_velocity_1e5_m_per_s": 10.8, "resistivity_times_mean_free_path_1e-16_ohm_m2": 9.93, "lowest_plasma_frequency_eV": 5.82, "highest_plasma_frequency_eV": 8.28, "resistivity_times_mean_free_path_along_best_axis_1e-16_ohm_m2": 8.55, "resistivity_times_mean_free_path_along_worst_axis_1e-16_ohm_m2": 14.7}, "structure": {"cell": {"a": 3.971, "c": 13.088}, "sites": [["Ag", "4e", 0, 0, 0.3916], ["Ga", "4d", 0, 0.5, 0.25], ["Bi", "2a", 0, 0, 0]], "relaxed_in": "r²SCAN", "starting_structure": "a calculated one from the Alexandria database"}, "ground_state": {"method": "r²SCAN", "program": "dft", "energy_above_hull_meV_per_atom": 139, "magnetic_order": "none"}, "notes_on_the_results": {"notes": ["The plasma frequency is 8.28 eV in the ab plane and 5.82 along c, with a root mean square of 7.55. On their own k-mesh, these sums have 0.39 states per eV and atom at the Fermi level.", "The resistivity times λ is 8.55 × 10⁻¹⁶ Ω m² in the ab plane and 14.7 along c, with a harmonic mean of 9.93."]}, "run_times": {"this_property": ["r²SCAN single point with band energies, 3 runs (5 atoms, 400 k-points): from 12 s (bands at 87 k-points) to 27 s (bands at 320 k-points) on 4 vCPUs (Intel Xeon), summing to 65 s.", "BoltzTraP2, band interpolation and Boltzmann transport, 2 runs (5 atoms, 7 bands): 14 s (180 irreducible k-points) and 15 s (87 irreducible k-points) on 4 vCPUs (Intel Xeon).", "Together these used 6.3 vCPU-minutes."]}}